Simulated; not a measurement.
{"formula": "GaHPo", "space_group": "Cm", "property": "effective masses", "method": {"name": "r²SCAN+rVV10 without spin–orbit coupling or phonons, as the bare bands' conductivity masses, averaged over each edge's carriers at 300 K", "program": "The DFT code and BoltzTraP2 26.3.1", "known_error": "In our tests on two lead chalcogenides, of whose gaps spin–orbit coupling takes much, masses without it were about four times the measured ones or more."}, "notes": ["The layers lie in the ab plane.", "A carrier's mass is the harmonic mean over directions.", "The distance to the next band is the least at one k-point, among the states within 0.1 eV of the edge.", "Coordinates of k are in the reciprocal axes of the conventional cell.", "The remaining notes are on the crystal's structure and ground state.", "Nearly all the compounds of Po from which the hull is built are copies of like elements' compounds, so a missing competing phase is likelier than usual.", "Without spin–orbit coupling, the gap in r²SCAN+rVV10 of a compound of Pb, Bi or Po can be far wider than the real one, as it is in PbTe and Bi₂Te₃.", "With spin–orbit coupling a gap in r²SCAN+rVV10 is usually too narrow, so it needn't be nearer the real one than the gap without."], "caution": "Some of these results are doubtful; see the notes after them.", "structure": {"cell": {"a": 7.255, "b": 4.188, "c": 10.815, "beta": 90.39}, "sites": [["Ga", "2a", 0, 0, 0], ["Ga", "2a", -0.0019, 0, 0.7757], ["H", "2a", 0.0329, 0, 0.4103], ["H", "2a", 0.9549, 0, 0.365], ["Po", "2a", 0.6636, 0, 0.6535], ["Po", "2a", 0.6679, 0, 0.1223]], "relaxed_in": "r²SCAN+rVV10", "starting_structure": "a guess, made by putting other elements into another crystal's structure, with its cell estimated from like compounds, by learned potentials and a fit to DFT's volumes"}, "values": {"electron_mass_mₑ": 0.27, "electron_masses_by_direction_mₑ": {"along b": 0.17, "along a": 0.22, "along c": 1.3}, "electron_mass_within_layers_mₑ": 0.19, "electron_density_of_states_mass_mₑ": 0.62, "effective_density_of_conduction_states_at_300_K_per_cm3": 1.2e+19, "conduction_bottom_at": "Γ", "distance_to_the_next_conduction_band_eV": 0.59, "hole_mass_mₑ": 1.8, "hole_masses_by_direction_mₑ": {"at 24° from the normal to the bc plane": 1.5, "along b": 1.6, "at 10° from [10−1]": 2.6}, "hole_mass_within_layers_mₑ": 1.6, "hole_density_of_states_mass_mₑ": 3.1, "effective_density_of_valence_states_at_300_K_per_cm3": 1.3e+20, "valence_top_at": "near k = (0.01, 0.07, 0.02)", "distance_to_the_next_valence_band_eV": 0.0}, "ground_state": {"method": "r²SCAN+rVV10", "program": "dft", "energy_above_hull_meV_per_atom": 30, "magnetic_order": "none"}, "notes_on_the_results": {"notes": ["Spin–orbit coupling, which is left out, takes much of HSE06's gap, so the real masses may be far from these, and even several times lighter.", "With spin–orbit coupling the conduction bottom is at a point near k = (1, 0.05, −0.5), so the electrons' masses may differ from these."]}, "run_times": {"this_property": ["r²SCAN+rVV10 single point with band energies, 2 runs (6 atoms, 72 k-points): 12 s (bands at 1 k-point) and 30 s (bands at 94 k-points) on 4 vCPUs (Intel Xeon).", "r²SCAN+rVV10 single point with band energies, 4 runs (6 atoms, 72 k-points): from 18 s (bands at 320 k-points) to 23 s (bands at 258 k-points) on 16 vCPUs (Intel Xeon), summing to 83 s.", "BoltzTraP2, band interpolation and Boltzmann transport (6 atoms, 6 bands, 588 irreducible k-points): 10 s on 4 vCPUs (AMD EPYC).", "Together these used 26 vCPU-minutes."]}}